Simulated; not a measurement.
{"formula": "Bi10O12(SeO4)3", "space_group": "C2", "property": "second-order optical susceptibility", "method": {"name": "r²SCAN perturbation theory to third order, for the electrons at low frequency with the ions held", "program": "The DFT code, with our own scripts for the figures over directions", "known_error": "In our tests on 17 crystals with gaps over 1.5 eV in r²SCAN, a main entry was typically 15% from the one measured with infrared light and at worst 3 times it, in NaNO₂, and small entries were far rougher."}, "notes": ["The response has local fields but no excitons, and keeps r²SCAN's own gap, which is about 3.1 eV on its k-mesh, though a mesh can miss the band edges.", "d is half of χ⁽²⁾, in Voigt's notation with x along a, y along b and z normal to both. Symmetry, and Kleinman's at low frequency, gives the entries that aren't listed, and all change sign in the inverted crystal.", "A powder's d is Kurtz and Perry's root mean square over orientations, which ignores phase matching. The largest d is a size, without its sign.", "Miller's ratio is the powder's d over the cube of the mean linear susceptibility.", "Where a cation has a lone pair, as Pb, Bi and Sn can, r²SCAN can greatly overstate the polar distortion, as it did in PbTiO₃ and Sn₂P₂S₆.", "The tests that give the known error had no compound of Bi.", "The values leave out spin–orbit coupling.", "The remaining notes are on the crystal's structure and ground state.", "With spin–orbit coupling a gap in r²SCAN is usually too narrow, so it needn't be nearer the real one than the gap without."], "caution": "The crystal's structure or ground state is in some doubt; see the notes after the results.", "values": {"powder_d_pm_per_V": 1.08, "largest_d_with_pump_and_harmonic_polarised_alike_pm_per_V": 1.93, "light_polarised_for_that_d": "at θ = 39° from z and φ = 81° from x", "d_pm_per_V": {"d23": 1.53, "d22": 0.6, "d16": -0.49, "d14": 0.25}, "refractive_indices_for_light_polarised": {"at θ = 2° from z and φ = 180° from x": 2.122, "along b": 2.184, "at θ = 88° from z and φ = 0° from x": 2.23}, "miller_ratio_pm_per_V": 0.021}, "structure": {"cell": {"a": 23.791, "b": 5.706, "c": 8.502, "beta": 97}, "sites": [["Bi", "4c", 0.0347, 0, 0.3156], ["Bi", "4c", 0.077, 0.4985, 0.5877], ["Bi", "4c", 0.1463, 0.4959, 0.2398], ["Bi", "4c", 0.1933, 0.9236, 0.5443], ["Bi", "4c", 0.2412, 0.4961, 0.8152], ["Se", "2a", 0, 0.4875, 0], ["Se", "4c", 0.1304, 0.9728, 0.9177], ["O", "2b", 0, 0.2064, 0.5], ["O", "2b", 0, 0.7231, 0.5], ["O", "4c", 0.0201, 0.3278, 0.8553], ["O", "4c", 0.0526, 0.6543, 0.079], ["O", "4c", 0.0798, 0.9031, 0.7759], ["O", "4c", 0.1007, 0.274, 0.3942], ["O", "4c", 0.1077, 0.7578, 0.4154], ["O", "4c", 0.1127, 0.0972, 0.0794], ["O", "4c", 0.1686, 0.7366, 0.9735], ["O", "4c", 0.1739, 0.1518, 0.8371], ["O", "4c", 0.1771, 0.5726, 0.6336], ["O", "4c", 0.2207, 0.7593, 0.3395], ["O", "4c", 0.2235, 0.2758, 0.3129]], "relaxed_in": "r²SCAN", "starting_structure": "a guess, made by putting other elements into another crystal's structure, and relaxing or resizing it with learned potentials"}, "ground_state": {"method": "r²SCAN", "program": "dft", "energy_above_hull_meV_per_atom": 0, "magnetic_order": "none"}, "notes_on_the_results": {"notes": ["The remaining notes are on the crystal's structure and ground state.", "The ground state's band edges weren't searched for again with spin–orbit coupling, so its gap with that may be too wide.", "Without spin–orbit coupling, a wide gap in r²SCAN of an oxide of Bi is typically within about 10% of the measured edge of absorption."]}, "run_times": {"this_property": ["r²SCAN DFPT Raman tensors and χ⁽²⁾ with their ground state (37 atoms, 6 k-points, 36-point k-mesh for the density and further k-points of its own for the field's response): 8.5 min on 16 vCPUs (Intel Xeon)."]}}